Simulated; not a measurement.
{"formula": "BaEuAg2Se2F2", "space_group": "P4mm", "property": "Mössbauer parameters", "of": {"nucleus": "151Eu"}, "method": {"name": "r²SCAN", "program": "dft", "known_error": "In our tests its isomer shifts missed 26 measured ones by 1.3 mm/s on average, of a range of 14."}, "notes": ["The parameters are for atoms at rest. Velocities are for the γ ray of 21.54 keV. The coupling is eQVzz, for the ground level's tabulated quadrupole moment Q of +903 mb (Stone, IAEA, INDC(NDS)-0833, 2021).", "The isomer shift is against EuF₃, from the density at the nucleus by a straight line that is fitted to the measured shifts of 26 sites. It spreads the shifts of Eu(II) about half as widely again as they are measured. For Eu(III) it has held only in oxides and a fluoride. Beside Cl and Br, r²SCAN left that ion partly divalent, and its shift 4 mm/s too low. We haven't compared this nucleus's calculated couplings with measured ones.", "Spin–orbit coupling is left out, which can move the gradients at and beside Eu. In our tests it moved some heavy elements' by next to nothing, and Bi's in Bi₂Se₃ by over half.", "The gradients are those of the magnetic state, whose order, uneven filling of the orbitals or slight distortion can give a site a gradient or an asymmetry that the structure's symmetry forbids.", "In a metal, Eu that is really trivalent or of intermediate valence can come out too nearly divalent, with a shift that is several mm/s too low.", "The line was fitted to shifts from −13.6 to +0.8 mm/s, so one outside that range may be further off.", "The remaining notes are on the crystal's structure and ground state.", "r²SCAN can make the volume of a compound of divalent Eu 5% too small.", "r²SCAN can choose the wrong magnetic order in a metal."], "caution": "The crystal's structure or ground state is in some doubt; see the notes after the results.", "structure": {"cell": {"a": 4.233, "c": 9.423}, "sites": [["Ag", "2c", 0.5, 0, 0], ["Ba", "1a", 0, 0, 0.3541], ["Eu", "1b", 0.5, 0.5, 0.6656], ["Se", "1a", 0, 0, 0.8103], ["Se", "1b", 0.5, 0.5, 0.1925], ["F", "2c", 0.5, 0, 0.5225]], "relaxed_in": "r²SCAN", "starting_structure": "a calculated one from the Open Quantum Materials Database"}, "values": {"sites": {"Eu": {"isomer_shift_mm_per_s": -13.9, "quadrupole_coupling_mm_per_s": 10.25, "Vzz_1e21_V_per_m2": 8.15, "asymmetry": 0, "Vzz_axis": "along c"}}}, "ground_state": {"method": "r²SCAN", "program": "dft", "energy_above_hull_meV_per_atom": 20, "magnetic_order": "ferromagnetic", "kind_of_order_is_decided_in_this_method": false}, "notes_on_the_results": {"notes": ["No hyperfine field is given, since in our tests at Eu and Gd its contact part was 3 to 8 times the whole measured field.", "The remaining notes are on the crystal's structure and ground state.", "The magnetic order is undecided, since the lowest states are too close to rank with confidence.", "r²SCAN puts europium's filled 4f states too high, which often closes a gap, and then makes its magnetic order unreliable. In that functional the crystal's electrons nearly fill whole bands, so the real one may well be a semiconductor."]}, "run_times": {"this_property": ["r²SCAN single point with electric field gradients, 2 runs (8 atoms, spin-polarised): 83 s (1,152 k-points) and 6.5 min (2,352 k-points) on 16 vCPUs (Intel Xeon)."]}}